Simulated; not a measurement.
{"material": "P4₂/nmc HfO₂(100), distorted by relaxation, on P4₂/mnm RuO₂(100)", "what": "A dielectric film's permittivity, and the inverse capacitance of its ideal interface, calculated in r²SCAN+rVV10", "check_against_measurements": "The interface capacitance from this method failed its check against measurements, so it is only an ideal, abrupt interface's and shouldn't be taken for a real device's. On six measured capacitors it did worse than guessing, being about 60 m²/F too low for two of amorphous Al₂O₃, for which sapphire stood in, and from 7 too low to 9 too high for the others. The permittivities were far better than guessing, but also missed the bars that were set beforehand: the static one through a few crystals with soft modes, and the electronic one narrowly.", "cell": {"method": "Both lattices are from r²SCAN+rVV10 in VASP, and the electrode is strained to fit the film. This is the pair's smallest fit, whose faces needn't be those that would grow. The learned potential PET-MAD, with D3's dispersion, relaxed 32 placings and chose the endings and how the two lie. r²SCAN+rVV10 in our DFT code then relaxed the stack to 0.01 eV/Å, within any symmetry that it nearly had, and with the electrode's last 3 Å held where that potential left it. The DFT runs have no spin. It wasn't searched for unstable modes, and nothing tests whether the two would react.", "film": {"bulk_lattice_lengths_A": [3.564, 3.564, 5.152], "atoms": 117, "thickness_between_outer_atoms_A": 22.9, "plane_at_the_interface_before_relaxing": "3 Hf and 6 O"}, "electrode": {"bulk_lattice_lengths_A": [4.469, 4.469, 3.11], "atoms": 72, "thickness_between_outer_atoms_A": 13.1, "plane_at_the_interface_before_relaxing": "4 O", "strain_in_the_plane": "+1.1% and −2.0%"}, "shortest_distance_across": "1.81 Å, from the electrode's Ru to the film's O"}, "warnings": ["Some of these results are doubtful; see the notes after them."], "definitions": "The permittivity is along the film's normal. For a film of thickness t, 1/C per area is t/(ε ε₀) plus this one interface's inverse capacitance, and a capacitor's other interface adds its own. t counts from where the film would begin if all its atoms had the density of its middle, and each Å by which that plane is moved into the film adds 11.29/ε m²/F. A negative value only means that the film acts thinner than t. The added oxide thickness is the same quantity in Å of SiO₂. The electrode's imperfect screening is included. A small part of that, the Fermi level's rise within its bands, was worked out from its levels outside the program. Here t counts from 0.73 Å above the electrode's highest atom. Our DFT code's own output counts t from the input's dielectric_boundary, midway between the two sides, and lacks that small part, so it prints another value.", "with_relaxed_ions": {"method": "r²SCAN+rVV10, on 4×3 k-points with 0.15 eV of Gaussian smearing. A charged sheet over the film draws in 3×10¹² electrons per cm², and the values come from a straight line through the potential's change in the film. The ions relax in its field, at 0 K, with the film free along its normal and in shear but clamped in its plane. Constant forces cancel those that the first relaxation left.", "program": "Our DFT code (PAW, 500 eV)", "known_error": "The permittivity was a median of 4% from measurements at room temperature, on 39 crystals, but four of the five measured above 30 came out 18 to 110% too high. The inverse capacitance failed its check, and in trials on about 40 stacks a thicker film, a tighter relaxation or an electrode's finer k-mesh moved it by up to 0.8 m²/F, but for one that then fell into another structure.", "warnings": ["Some of these results are doubtful; see the notes after them."], "why_null": "The film is too thin or uneven for one permittivity, which varies by 58% in its middle. The inverse capacitance's own estimated error is 1.2 m²/F.", "errors_from_the_lines_bend_and_any_leak_alone": {"permittivity": 40.0, "inverse_capacitance_m2_per_F": 1.0}, "static_permittivity": null, "inverse_interface_capacitance_m2_per_F": null, "added_oxide_thickness_A": null, "notes_on_the_results": {"warnings": ["The gate stack's results may be inaccurate because the permittivity varies by 58.2% near the middle of the film. Use a thicker film of one material.", "So high a permittivity rests on a soft mode, and is very sensitive to the lattice and the temperature."]}}, "with_frozen_ions": {"method": "r²SCAN+rVV10, on 4×3 k-points with 0.15 eV of Gaussian smearing. A charged sheet over the film draws in 3×10¹² electrons per cm², and the values come from a straight line through the potential's change in the film. The ions are frozen.", "program": "Our DFT code (PAW, 500 eV)", "known_error": "The permittivity was 5% too high on average, against 36 measured crystals. This inverse capacitance wasn't compared with measurements. A k-mesh twice as fine moved it by up to 0.3 m²/F on ten electrodes. VASP repeated it within 0.5 on five of the six stacks that had a value in both codes.", "errors_from_the_lines_bend_and_any_leak_alone": {"permittivity": 0.05, "inverse_capacitance_m2_per_F": 0.3}, "electronic_permittivity": 4.88, "inverse_interface_capacitance_m2_per_F": 2.7, "added_oxide_thickness_A": 0.9}, "bulk_crystal": {"method": "The dielectric response of the film's bulk crystal in r²SCAN+rVV10, along the film's normal, at 0 K and in a fixed cell", "program": "our DFT code", "known_error": "Against measurements, the electronic value was 5% too high on average (41 crystals). The static one was a median of 5% off (43), but up to 60% too high where a mode is soft, and over three times too high in rutile.", "warnings": ["Some of these results are doubtful; see the notes after them."], "pressure_at_this_lattice_GPa": 1.3, "static_permittivity": 89.9, "electronic_permittivity": 4.92, "notes_on_the_results": {"warnings": ["The static dielectric tensor may be off by 0.2% because a polar mode is soft. Rerun with .accuracy('high') and without any SCF tolerance, then compare the two tensors."]}}, "structure": {"about": "As relaxed above. The first 117 atoms are the film's.", "cell_in_the_plane_A": [[3.564, 5.152], [-7.128, 5.152]], "symbols": "Hf O O Hf O O Hf O O Hf O O Hf O O Hf O O Hf O O Hf O O Hf O O Hf O O Hf O O Hf O O Hf O O Hf O O Hf O O Hf O O Hf O O Hf O O Hf O O Hf O O Hf O O Hf O O Hf O O Hf O O Hf O O Hf O O Hf O O Hf O O Hf O O Hf O O Hf O O Hf O O Hf O O Hf O O Hf O O Hf O O Hf O O Hf O O Hf O O O Ru O O Ru O O Ru O O Ru O O Ru O O Ru O O Ru O O Ru O O Ru O O Ru O O Ru O O Ru O O Ru O O Ru O O Ru O O Ru O O Ru O O Ru O O Ru O O Ru O O Ru O O Ru O O Ru O O Ru O", "positions_A": "-3.53 6.50 42.04; -1.75 5.37 42.41; -1.75 7.79 42.35; -1.75 3.99 40.85; -3.53 5.12 40.59; -3.53 7.76 40.48; -3.53 7.21 38.45; -1.74 6.21 38.57; -5.31 3.58 38.74; -1.75 4.74 37.01; -3.54 5.79 36.84; -3.54 8.41 36.85; -3.53 7.54 34.93; -1.76 6.53 35.01; -5.31 3.94 35.08; -1.76 5.01 33.31; -3.52 6.06 33.23; -3.51 8.65 33.24; -3.52 7.66 31.41; -1.74 6.64 31.41; -5.29 4.07 31.46; -1.73 5.13 29.68; -3.54 6.13 29.62; -3.48 8.71 29.65; -3.53 7.61 27.84; -1.68 6.67 27.91; -5.30 4.05 27.81; -1.74 5.10 26.02; -3.57 6.02 26.40; -3.61 8.70 26.06; -3.58 7.88 24.15; -1.95 6.75 24.67; -5.38 4.08 24.19; -1.59 4.86 22.12; -3.25 6.18 22.41; -4.16 8.68 22.32; -3.29 7.45 20.71; -1.30 6.30 20.40; -1.77 8.68 21.50; 0.04 1.35 42.04; -5.31 5.37 42.42; 1.82 2.64 42.35; -5.31 3.99 40.85; 0.03 -0.04 40.59; 0.04 2.61 40.48; 0.03 2.07 38.45; -5.32 6.21 38.58; 1.82 3.58 38.74; -5.31 4.73 37.02; 0.03 0.65 36.82; 0.04 3.26 36.84; 0.04 2.38 34.94; -5.30 6.54 34.98; 1.82 3.95 35.07; -5.30 5.01 33.31; 0.05 0.91 33.23; 0.03 3.50 33.24; 0.04 2.47 31.45; -5.30 6.63 31.42; 1.84 4.04 31.48; -5.32 5.07 29.65; 0.01 0.99 29.71; 0.02 3.58 29.72; 0.01 2.57 27.96; -5.41 6.64 27.90; 1.82 4.06 27.94; -5.32 5.11 26.06; 0.03 0.99 25.90; 0.03 3.53 26.18; 0.04 2.56 24.36; -5.17 6.63 24.27; 1.69 4.08 24.38; -5.14 5.28 22.48; 0.11 1.00 22.56; 0.17 3.69 22.06; -0.04 2.20 20.66; -5.28 6.55 20.74; -3.65 8.92 19.49; 0.04 6.50 42.04; 1.82 5.37 42.42; -1.75 2.64 42.35; 1.82 3.99 40.85; 0.04 5.12 40.59; -3.53 2.61 40.48; 0.04 7.22 38.45; -1.74 1.05 38.58; -1.74 3.58 38.73; 1.82 4.73 37.02; 0.04 5.79 36.82; -3.53 3.26 36.84; -3.54 2.37 34.94; -1.74 1.39 34.96; -1.75 3.94 35.07; 1.81 5.04 33.32; 0.01 6.05 33.25; -3.54 3.49 33.25; -3.53 2.53 31.40; -1.76 1.48 31.50; -1.80 4.06 31.46; 1.82 5.09 29.74; 0.08 6.15 29.67; -3.57 3.56 29.64; -3.50 2.57 27.83; -1.72 1.48 27.82; -1.76 4.08 27.90; 1.83 5.08 26.19; 0.07 6.15 26.06; -3.41 3.59 25.98; -0.14 7.57 24.35; -1.78 1.57 24.18; -1.25 4.24 24.18; 1.77 5.20 22.65; -0.21 6.26 22.68; -3.17 3.64 22.69; 0.03 7.70 21.00; 1.69 6.46 21.06; -2.01 3.77 20.25; -3.47 8.57 6.00; -5.67 4.38 6.91; -2.22 7.69 7.77; -6.69 5.13 8.31; 2.41 4.33 9.16; -4.55 3.55 10.04; -3.67 8.71 10.58; -5.64 4.36 11.44; -2.24 7.71 12.26; -6.70 5.14 12.85; 2.39 4.35 13.72; -4.52 3.53 14.46; -3.60 8.67 15.04; -5.53 4.28 15.89; -2.14 7.65 16.73; -6.67 5.14 17.19; 2.46 4.40 18.12; -4.44 3.41 19.14; 0.10 5.99 6.00; -2.11 1.80 6.91; 1.35 5.11 7.77; -3.13 2.55 8.31; -1.16 6.91 9.18; -0.97 0.97 10.01; -0.08 6.12 10.56; -2.03 1.75 11.42; 1.35 5.12 12.28; -3.10 2.54 12.80; -1.16 6.91 13.62; -1.02 1.00 14.58; -0.16 6.17 15.11; -2.15 1.80 15.98; 1.30 5.14 16.81; -3.11 2.48 17.51; -1.35 6.86 18.28; -0.72 1.04 18.95; -5.25 5.99 6.00; -3.89 6.95 6.91; -4.00 5.11 7.77; -4.91 7.70 8.31; 0.63 1.75 9.16; -2.77 6.13 10.04; -5.45 6.14 10.58; -3.86 6.93 11.44; -4.02 5.13 12.26; -4.92 7.71 12.85; 0.60 1.77 13.72; -2.75 6.11 14.47; -5.39 6.11 15.07; -3.76 6.87 15.91; -3.96 5.05 16.77; -4.83 7.78 17.22; 0.65 1.85 17.91; -3.18 6.26 18.92; -1.68 3.41 6.00; -0.33 4.38 6.91; -0.43 2.53 7.77; -1.34 5.13 8.31; -2.94 4.33 9.18; 0.81 3.54 10.01; -1.86 3.54 10.56; -0.25 4.32 11.42; -0.44 2.54 12.29; -1.32 5.11 12.80; -2.93 4.33 13.63; 0.77 3.58 14.56; -1.94 3.59 15.11; -0.32 4.39 15.95; -0.51 2.60 16.73; -1.35 5.07 17.47; -3.00 4.37 18.30; 0.85 3.42 19.08"}, "notes_on_the_results": {"warnings": ["In the film's middle, bonds have changed by 0.07 Å rms and the spacing by +0.6%. So it is no longer quite the named crystal.", "At the interface, 1 O of the film's atoms lost at least half of their bonds within it."]}, "run_times": ["structure search with the learned potential PET-MAD and D3 (189 atoms): 516 s on 16 vCPUs (AMD EPYC).", "r²SCAN+rVV10 relaxation of the stack in our DFT code (189 atoms): 695 s on 32 vCPUs (AMD EPYC).", "r²SCAN+rVV10 gating of the stack with frozen ions in our DFT code (189 atoms): 903 s on 32 vCPUs (AMD EPYC).", "r²SCAN+rVV10 gating of the stack with relaxed ions in our DFT code (189 atoms): 3,635 s on 60 vCPUs (Intel Xeon).", "r²SCAN+rVV10 dielectric response of the bulk crystal in our DFT code (6 atoms): 34 s on 16 vCPUs (AMD EPYC)."]}